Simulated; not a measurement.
{"material": "amorphous Ge₃₂Sb₃₀Se₁₉Te₁₉", "family": "selector and phase-change alloys", "design": {"base": "Ge", "second": "Se", "second_percent": 19, "third": "Te", "third_percent": 19, "fourth": "Sb", "fourth_percent": 30}, "nominal_atomic_percent": {"Ge": 32.0, "Sb": 30.0, "Se": 19.0, "Te": 19.0}, "method": "One cell of this glass, which learned potentials quenched from the melt and DFT then relaxed. One cell's values scatter about the glass's. The melts were cooled under a load, which was chosen to bring six trial glasses near their measured densities. So fast a quench leaves more disorder than a real glass has, and the composition may really crystallise or unmix. The cells were relaxed in r²SCAN+rVV10 at one k-point, without spin, first by VASP and then more tightly by our DFT code, which moved this cell's atoms by up to 0.06 Å. The density, the neighbours, the spectrum and HSE06's levels are our DFT code's, of the cells as it left them. The moduli, the formation energy and any dielectric constant are VASP's, of the cells as VASP had left them. A cell counts as relaxed if no force is over 0.15 eV/Å. A learned potential proposes how the ions follow a strain or a field, and directions in which it slides are pinned. That can leave one cell's modulus a fifth too high. The moduli are Voigt's averages, an upper bound. Neighbours are counted within 0.4 Å of the sum of their covalent radii but not across four-membered rings, and their means are over the atoms. The mean bond length averages each kind of bond's median. The formation energy is from the elements' crystals and molecules, whose runs had their own cutoff and k-meshes, with no correction. The electrons' responses are plain r²SCAN's. The spectrum is our DFT code's, of independent electrons on a 2×2×2 mesh, with the empty bands raised by HSE06's shift. Tauc's line is fitted where α is 100,000 to 400,000 per cm. The index is at 1550 nm, from that spectrum alone. The index leaves out the defects' absorption, below the Tauc gap or under 0.25 eV in r²SCAN. A nearly gapless cell's index can be a fifth from the others'. In plain r²SCAN this cell's gap is 0.33 eV at Γ, but 0.10 eV on the spectrum's mesh, so a gap at Γ overstates its band gap.", "check_against_measurements": {"summary": "Against measurements on chalcogenide films and glasses, this method's mean error, and its root-mean-square error in a change, were: density 3% low and 4% (32 cases, and 1 with no value); Young's modulus 14% low and 20% (32 cases); index 7% high and 11% (18 cases); dielectric constant κ 4% high and 24% (8 cases, and 2 with no value); Tauc gap 22% low and 29% (27 cases). Over amorphous materials of all sorts, they were 1% high and 2% for 50 bond lengths, and 1% high and 13% for 53 coordination numbers. Between like materials the Tauc gap did no better than predicting no change. There were too few cases to judge dielectric constant κ. No formation energy or thermal conductivity was compared. The check didn't have our DFT code's relaxation, spectra and levels, so the errors with those are untested.", "properties": {"density": {"bar": "met", "least_change_taken_as_resolved": "10%"}, "Young's modulus": {"bar": "missed, with an error in a change of 20%, against a bar of 13% and 44% for predicting no change", "least_change_taken_as_resolved": "22%"}, "refractive index": {"bar": "missed, with an error in a change of 11%, against a bar of 3.5% and 22% for predicting no change", "least_change_taken_as_resolved": "13%"}, "mean bond length": {"bar": "missed, with an error in a change of 2.7% among films, against a bar of 2% and 22% for predicting no change", "least_change_taken_as_resolved": "4%"}, "mean coordination number": {"bar": "missed, with an error in a change of 13% (15% among films), against a bar of 10% and 69% for predicting no change", "least_change_taken_as_resolved": "17%"}}, "failed": {"Tauc gap, between like materials": "an error in a change of 29%, against a bar of 9% and 24% for predicting no change"}}, "atoms_in_the_cell": {"Ge": 32, "Sb": 30, "Se": 19, "Te": 19}, "density_g_per_cm3": 5.482, "youngs_modulus_gpa": null, "mean_coordination": 3.04, "mean_bond_length_angstrom": 2.661, "formation_energy_ev_per_atom": 0.016, "refractive_index": 4.503, "tauc_gap_ev": 0.327, "bulk_modulus_gpa": null, "shear_modulus_gpa": null, "hse06_gap_between_levels_at_gamma_ev": 0.456, "failures": ["It gave no response to a field. As VASP had left it, its ε∞ was very uneven or far too large, as a level in the gap can make it, and is left out."], "structure_from_the_learned_potential": {"cubic_cell_side_angstrom": 14.32, "positions_angstrom": {"Ge": [[0.676, 13.62, 9.173], [11.288, 13.517, 0.656], [11.805, 11.91, 13.128], [3.028, 13.933, 3.969], [13.861, 2.921, 2.723], [2.875, 6.163, 7.341], [6.743, 2.288, 5.117], [10.662, 10.375, 7.751], [13.754, 2.466, 6.801], [7.11, 3.573, 1.307], [7.992, 12.109, 7.186], [1.973, 2.082, 13.465], [5.11, 2.355, 6.998], [6.25, 7.65, 9.463], [4.551, 6.023, 9.042], [6.994, 7.247, 11.753], [12.768, 7.129, 13.911], [11.95, 12.109, 8.976], [5.075, 4.286, 0.212], [4.973, 1.141, 10.742], [8.43, 13.509, 3.68], [1.918, 10.7, 2.547], [14.199, 10.008, 1.145], [2.922, 9.327, 10.331], [5.916, 4.068, 8.573], [5.664, 5.178, 12.301], [6.368, 3.221, 10.863], [8.907, 13.034, 11.063], [11.412, 13.255, 11.117], [13.199, 4.839, 6.173], [10.169, 2.688, 4.316], [12.301, 1.89, 8.686]], "Sb": [[3.475, 7.79, 0.919], [3.023, 12.669, 12.265], [13.417, 12.038, 5.522], [14.237, 10.854, 12.923], [8.876, 2.331, 10.885], [9.666, 6.674, 11.958], [11.412, 8.143, 6.39], [2.965, 3.265, 5.641], [10.34, 8.219, 0.017], [6.544, 10.219, 2.586], [10.672, 5.161, 5.247], [5.225, 0.03, 8.32], [11.903, 6.191, 2.895], [8.184, 7.517, 7.733], [6.229, 9.633, 12.788], [9.127, 6.412, 1.926], [0.875, 14.314, 0.505], [9.56, 10.588, 12.485], [13.349, 6.75, 8.084], [13.421, 9.25, 4.658], [13.648, 8.265, 11.665], [8.141, 0.091, 8.744], [11.4, 4.016, 11.667], [6.375, 8.014, 0.8], [6.422, 8.452, 5.613], [12.559, 4.54, 0.324], [1.015, 4.643, 13.626], [11.849, 10.196, 2.395], [7.051, 0.933, 0.956], [11.005, 8.872, 10.605]], "Se": [[8.507, 10.344, 8.804], [12.836, 1.058, 0.166], [8.912, 4.429, 0.034], [3.439, 10.046, 12.797], [3.053, 8.749, 3.313], [0.23, 7.659, 1.122], [8.835, 1.505, 5.961], [1.855, 4.04, 7.876], [6.114, 0.526, 3.517], [14.099, 11.409, 8.082], [7.718, 4.937, 7.273], [9.943, 11.682, 5.772], [4.084, 5.69, 5.374], [8.871, 0.55, 12.802], [1.641, 1.345, 2.658], [4.314, 2.055, 14.149], [5.239, 9.776, 9.513], [12.487, 12.705, 2.622], [1.64, 11.858, 4.696]], "Te": [[7.17, 4.524, 3.744], [11.224, 14.155, 7.493], [8.272, 11.994, 1.281], [1.336, 8.221, 7.274], [3.348, 5.971, 11.337], [5.862, 11.229, 5.958], [9.747, 1.12, 2.094], [5.713, 13.445, 12.294], [12.537, 1.405, 4.598], [0.459, 5.122, 4.124], [3.691, 12.434, 1.675], [2.361, 1.512, 10.902], [2.895, 12.092, 9.502], [8.685, 8.829, 3.94], [1.367, 0.591, 6.794], [3.335, 5.152, 1.897], [12.793, 1.259, 11.19], [14.17, 4.635, 11.025], [10.864, 4.075, 8.746]]}}, "structure_relaxed_by_dft": {"cubic_cell_side_angstrom": 14.422, "positions_angstrom": {"Ge": [[0.609, 13.628, 9.137], [11.224, 13.679, 0.328], [11.981, 12.003, 13.048], [3.032, 14.114, 3.96], [13.946, 3.049, 2.752], [2.957, 6.212, 7.461], [6.795, 2.385, 5.274], [10.683, 10.341, 7.889], [13.791, 2.426, 6.793], [7.166, 3.622, 1.385], [7.892, 12.18, 7.149], [2.016, 2.141, 13.601], [5.214, 2.427, 7.204], [6.283, 7.743, 9.567], [4.622, 6.077, 9.17], [7.034, 7.382, 11.88], [12.705, 7.168, 14.013], [11.916, 12.206, 8.929], [5.124, 4.345, 0.247], [4.994, 1.206, 10.91], [9.45, 13.261, 3.401], [1.94, 10.86, 2.431], [14.32, 10.19, 0.998], [2.912, 9.371, 10.481], [6.017, 4.126, 8.774], [5.727, 5.301, 12.473], [6.4, 3.267, 11.094], [8.967, 13.109, 11.06], [11.496, 13.36, 11.054], [13.484, 4.852, 6.219], [10.011, 2.911, 4.213], [12.215, 1.877, 8.591]], "Sb": [[3.5, 7.87, 0.935], [2.993, 12.793, 12.276], [13.432, 12.037, 5.499], [14.312, 10.789, 12.786], [8.837, 2.215, 11.068], [9.617, 6.64, 12.068], [11.529, 8.088, 6.453], [3.047, 3.22, 5.861], [10.257, 8.266, 14.406], [6.785, 10.401, 2.628], [10.953, 5.272, 5.332], [5.308, 0.1, 8.497], [12.046, 6.292, 2.938], [8.312, 7.548, 7.933], [6.28, 9.834, 12.87], [9.244, 6.467, 2.031], [0.896, 0.048, 0.555], [9.72, 10.672, 12.487], [13.581, 6.801, 8.101], [13.459, 9.239, 4.618], [13.559, 8.22, 11.681], [8.197, 0.247, 8.838], [11.62, 3.898, 11.747], [6.397, 8.206, 0.821], [6.717, 8.193, 5.597], [12.634, 4.521, 0.47], [0.976, 4.678, 13.821], [11.942, 10.211, 2.307], [7.029, 0.954, 1.403], [10.933, 8.821, 10.599]], "Se": [[8.479, 10.493, 8.86], [12.975, 1.033, 0.078], [9.014, 4.33, 0.088], [3.462, 10.198, 12.939], [3.012, 8.91, 3.275], [0.144, 7.814, 1.042], [8.942, 1.726, 6.05], [1.903, 4.121, 8.031], [6.022, 0.607, 3.789], [14.102, 11.443, 8.052], [7.839, 4.961, 7.492], [9.913, 11.588, 5.808], [4.125, 5.673, 5.506], [8.886, 0.367, 12.939], [1.596, 1.457, 2.663], [4.334, 2.115, 14.271], [5.229, 9.859, 9.645], [11.942, 12.802, 2.727], [1.521, 12.008, 4.537]], "Te": [[7.305, 4.592, 3.835], [11.244, 14.168, 7.368], [8.501, 12.023, 1.085], [1.474, 8.323, 7.358], [3.392, 6.054, 11.465], [5.861, 10.826, 5.98], [9.798, 1.251, 1.981], [5.692, 13.55, 12.414], [12.53, 1.573, 4.549], [0.581, 5.118, 4.137], [3.786, 12.589, 1.735], [2.375, 1.53, 11.036], [2.875, 12.143, 9.532], [8.957, 8.864, 3.914], [1.349, 0.575, 6.83], [3.435, 5.252, 1.97], [12.927, 1.217, 11.06], [14.336, 4.644, 11.203], [10.982, 4.214, 8.985]]}}, "structure_as_vasp_had_left_it": {"cubic_cell_side_angstrom": 14.436, "positions_angstrom": {"Ge": [[0.614, 13.649, 9.14], [11.236, 13.695, 0.331], [11.996, 12.011, 13.069], [3.045, 14.131, 3.965], [13.961, 3.059, 2.755], [2.954, 6.214, 7.463], [6.788, 2.385, 5.274], [10.701, 10.357, 7.906], [13.829, 2.44, 6.797], [7.177, 3.623, 1.382], [7.908, 12.191, 7.179], [2.018, 2.14, 13.611], [5.214, 2.421, 7.21], [6.288, 7.749, 9.572], [4.628, 6.076, 9.17], [7.04, 7.391, 11.888], [12.723, 7.17, 14.028], [11.931, 12.231, 8.943], [5.133, 4.353, 0.243], [5.008, 1.2, 10.917], [9.461, 13.265, 3.41], [1.939, 10.866, 2.441], [14.335, 10.197, 1.006], [2.91, 9.367, 10.49], [6.03, 4.124, 8.775], [5.736, 5.304, 12.479], [6.417, 3.266, 11.101], [8.985, 13.118, 11.069], [11.52, 13.382, 11.074], [13.492, 4.866, 6.225], [10.002, 2.919, 4.213], [12.268, 1.89, 8.618]], "Sb": [[3.496, 7.878, 0.929], [2.991, 12.801, 12.29], [13.436, 12.049, 5.496], [14.335, 10.803, 12.805], [8.863, 2.212, 11.079], [9.629, 6.648, 12.081], [11.532, 8.098, 6.457], [3.046, 3.218, 5.862], [10.275, 8.28, 14.425], [6.773, 10.409, 2.627], [10.956, 5.285, 5.339], [5.309, 0.084, 8.499], [12.071, 6.298, 2.945], [8.325, 7.562, 7.939], [6.288, 9.851, 12.881], [9.252, 6.483, 2.048], [0.905, 0.042, 0.565], [9.726, 10.676, 12.502], [13.583, 6.814, 8.118], [13.474, 9.239, 4.618], [13.588, 8.224, 11.692], [8.211, 0.236, 8.835], [11.602, 3.925, 11.765], [6.404, 8.204, 0.816], [6.714, 8.221, 5.607], [12.652, 4.512, 0.463], [0.978, 4.685, 13.818], [11.945, 10.214, 2.307], [7.021, 0.947, 1.384], [10.955, 8.827, 10.605]], "Se": [[8.489, 10.493, 8.881], [12.992, 1.034, 0.097], [9.031, 4.346, 0.096], [3.466, 10.203, 12.953], [3.017, 8.914, 3.28], [0.148, 7.816, 1.048], [8.932, 1.704, 6.044], [1.903, 4.118, 8.038], [5.975, 0.637, 3.77], [14.113, 11.457, 8.058], [7.847, 4.971, 7.486], [9.929, 11.615, 5.831], [4.127, 5.677, 5.506], [8.892, 0.358, 12.955], [1.61, 1.461, 2.668], [4.34, 2.118, 14.277], [5.23, 9.866, 9.651], [11.956, 12.809, 2.741], [1.516, 12.021, 4.542]], "Te": [[7.313, 4.598, 3.836], [11.273, 14.209, 7.387], [8.504, 12.028, 1.085], [1.474, 8.333, 7.377], [3.395, 6.051, 11.471], [5.873, 10.871, 5.985], [9.792, 1.241, 1.983], [5.698, 13.556, 12.432], [12.54, 1.583, 4.557], [0.581, 5.136, 4.142], [3.786, 12.594, 1.731], [2.384, 1.523, 11.043], [2.876, 12.149, 9.539], [8.962, 8.884, 3.922], [1.369, 0.566, 6.823], [3.43, 5.252, 1.964], [12.945, 1.233, 11.107], [14.336, 4.653, 11.198], [10.974, 4.201, 8.987]]}}, "notes_on_the_results": {"why_null": "Values of youngs_modulus_gpa, bulk_modulus_gpa and shear_modulus_gpa that aren't known to be sound are left out."}, "run_times": ["melt and quench on a learned NEP in LAMMPS, and an anneal on PET-MAD-S 1.6, 6 runs (100 atoms): 1,078 to 1,166 s each on 4 vCPUs (AMD EPYC).", "r²SCAN+rVV10 relaxation in our DFT code, 6 runs (100 atoms): 73 to 147 s each on 8 vCPUs (AMD EPYC, Intel Xeon).", "r²SCAN optical spectrum and HSE06 levels in our DFT code, 6 runs (100 atoms): 119 to 280 s each on 16 vCPUs (AMD EPYC)."]}